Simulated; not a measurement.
{"formula": "Ag2BiO3", "space_group": "Pnn2", "property": "dielectric response", "method": {"name": "r²SCAN perturbation theory, at 0 K", "program": "dft", "known_error": "In our tests of r²SCAN on salts of Pb or Bi, without spin–orbit coupling, the static permittivity was typically 17% from the measured one and up to 68% (12 crystals), and no electronic permittivity under 10 was compared with a measurement."}, "notes": ["r²SCAN can greatly overstate the polar distortion of a salt of Pb or Bi, and the frequencies and the static permittivity may then be well off.", "The indices and the reflectance, at normal incidence, hold well below the gap and above the vibrations, and the polarisability is by Clausius and Mossotti's relation. A single permittivity is a mean over directions, and the single index and the reflectance follow from the mean electronic permittivity. The principal indices are listed lowest first, and the birefringence is their spread.", "Tensors have x along a and y in the plane of a and b, and a Born tensor is that of the atom at its site's listed position, with a row for each direction of the field. An element's sites are numbered in the structure's order.", "The listed frequencies are harmonic, at Γ and transverse, with each degenerate set given once. Stability away from Γ wasn't calculated.", "The static permittivity is for a cell that keeps its shape, so it leaves out any part from a piezoelectric strain.", "The remaining notes are on the crystal's structure and ground state.", "r²SCAN puts Cu's and Ag's filled d levels too high, so such a compound's gap is typically 0.8 to 1.5 eV too narrow, and can close."], "caution": "Some of these results are doubtful; see the notes after them.", "structure": {"cell": {"a": 6.041, "b": 6.302, "c": 9.595}, "sites": [["Ag", "4c", 0.0278, 0.2532, 0], ["Ag", "4c", 0.2467, 0.0011, 0.2569], ["Bi", "2a", 0, 0, 0.6459], ["Bi", "2b", 0, 0.5, 0.3554], ["O", "4c", 0.1085, 0.7139, 0.5075], ["O", "4c", 0.1738, 0.6844, 0.1968], ["O", "4c", 0.1969, 0.8214, 0.8186]], "relaxed_in": "r²SCAN", "starting_structure": "a measured one from the Crystallography Open Database"}, "values": {"static_permittivity": 21.2, "electronic_permittivity": 8.43, "ionic_permittivity": 12.7, "refractive_index": 2.9, "principal_refractive_indices": [2.844, 2.866, 2.996], "birefringence": 0.151, "reflectance_below_the_gap": 0.238, "electronic_polarisability_Å3_per_formula_unit": 15.5, "static_permittivity_tensor": [[19.5, 0, 0], [0, 21.0, 0], [0, 0, 22.9]], "electronic_permittivity_tensor": [[8.09, 0, 0], [0, 8.97, 0], [0, 0, 8.22]], "born_charges_e": [{"site": "Ag1", "mean": 1.19, "tensor": [[1.48, 0, -0.01], [0.02, 0.59, 0.37], [0.01, 0.19, 1.49]]}, {"site": "Ag2", "mean": 1.09, "tensor": [[0.77, 0.08, -0.25], [0.21, 1.63, 0.21], [-0.17, 0.06, 0.85]]}, {"site": "Bi1", "mean": 5.0, "tensor": [[5.22, -0.31, 0], [-0.17, 5.07, 0], [0, 0, 4.71]]}, {"site": "Bi2", "mean": 4.83, "tensor": [[5.14, 0.31, 0], [0.68, 4.51, 0], [0, 0, 4.82]]}, {"site": "O1", "mean": -2.39, "tensor": [[-1.69, 0.18, 0.2], [-0.54, -2.8, -1.45], [-0.03, -0.73, -2.69]]}, {"site": "O2", "mean": -2.29, "tensor": [[-2.91, 0.13, 0.7], [0.54, -1.83, -0.21], [0.47, 0.29, -2.12]]}, {"site": "O3", "mean": -2.51, "tensor": [[-2.83, -0.31, -0.59], [0.06, -2.39, 0.59], [-0.99, 0.03, -2.3]]}], "infrared_active_frequencies_cm-1": [21, 29, 41, 41, 43, 46, 51, 58, 59, 63, 66, 69, 79, 81, 81, 90, 99, 99, 104, 117, 122, 125, 138, 157, 173, 185, 190, 193, 261, 269, 283, 304, 307, 310, 312, 328, 346, 346, 360, 377, 388, 389, 407, 440, 442, 449, 458, 461, 469, 486, 487, 494], "permittivity_that_each_adds": [0.34, 0.02, 0.52, 0.01, 0.36, 0.0, 0.01, 0.19, 0.06, 0.02, 0.26, 0.0, 0.0, 0.07, 0.13, 0.09, 0.13, 0.03, 0.08, 1.09, 0.17, 1.11, 0.58, 0.4, 0.07, 0.04, 0.33, 0.11, 0.69, 2.7, 0.07, 1.45, 0.01, 0.06, 0.16, 0.06, 0.0, 0.19, 0.05, 0.0, 0.0, 0.08, 0.13, 0.45, 0.0, 0.01, 0.0, 0.23, 0.09, 0.01, 0.03, 0.08], "other_optical_frequencies_cm-1": [45, 60, 69, 80, 96, 109, 128, 132, 194, 286, 335, 362, 418, 430, 450, 487, 511], "highest_polar_longitudinal_frequency_cm-1": 516}, "ground_state": {"method": "r²SCAN", "program": "dft", "energy_above_hull_meV_per_atom": 0, "magnetic_order": "none"}, "notes_on_the_results": {"notes": ["The k-mesh may be coarse for the vibrations. It wasn't refined further, since a small error in their forces would change the static permittivity by under 4%.", "The least direct gap is only 0.97 eV in r²SCAN, whose gaps are usually too narrow, and spin–orbit coupling is left out, so the electronic permittivity and the figures that follow from it may be far off.", "Of the 12.7 that the ions add to the mean permittivity, 2.70 comes from the vibration at 269 cm⁻¹ (kinetic energy 87% O and 11% Bi), 1.45 from that at 304 cm⁻¹ (90% O) and 1.11 from that at 125 cm⁻¹ (61% Ag, 22% O and 17% Bi). The lowest vibration that adds 0.1 or more is at 21 cm⁻¹ (74% Ag and 20% Bi), and adds 0.34. The polar vibrations' mean frequency, weighted by what each adds and taken over inverse squares, is 84 cm⁻¹.", "The lowest optical vibration's kinetic energy is 74% Ag and 20% Bi, and the highest one's 96% O."]}, "run_times": {"this_property": ["r²SCAN DFPT Γ-point phonons, permittivity and Born charges with their ground state (24 atoms, 72 k-points, further k-points of its own for the field's response): 3.7 min on 16 vCPUs (AMD EPYC)."]}}